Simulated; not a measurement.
{"formula": "Na2BaNpCl8", "space_group": "P2/m", "property": "band gap", "method": {"name": "HSE06, without phonons or spin–orbit coupling", "program": "dft", "known_error": "We have no test on such magnets, and in our tests on four magnetic dioxides of actinides HSE06 missed the measured gap by 0.3 eV on average."}, "notes": ["The least direct gap is taken within one spin.", "Spin–orbit coupling, which is left out, splits a partly filled f shell, and may change this gap markedly.", "Coordinates of k are in the reciprocal axes of the conventional cell.", "The remaining notes are on the crystal's structure and ground state.", "A partly filled 5f shell has several states in r²SCAN, and a calculation can end in one that is up to 0.1 eV per atom above the lowest, with another gap and another ranking of the magnetic orders.", "The ground state's moments on neptunium are the spins alone, without the orbital moments that spin–orbit coupling brings. The real moments on neptunium, and their order, may be quite different, or they may vanish.", "r²SCAN puts the filled 5f levels of neptunium too high and the empty ones too low, so the real gap may be much wider than r²SCAN's, as it was by 1.5 to 2 eV in our tests of three dioxides.", "r²SCAN+rVV10 can choose the wrong magnetic order, or give one to a crystal that really has none."], "caution": "The crystal's structure or ground state is in some doubt; see the notes after the results.", "structure": {"cell": {"a": 6.171, "b": 8.912, "c": 6.475, "beta": 89.35}, "sites": [["Na", "2i", 0, 0.2387, 0], ["Ba", "1g", 0.5, 0, 0.5], ["Np", "1h", 0.5, 0.5, 0.5], ["Cl", "2m", 0.1082, 0, 0.7606], ["Cl", "2n", 0.1624, 0.5, 0.7441], ["Cl", "4o", 0.3487, 0.2868, 0.2628]], "relaxed_in": "r²SCAN+rVV10", "starting_structure": "a calculated one from the Alexandria database"}, "values": {"band_gap_eV": 2.57, "gap_type": "indirect", "valence_top_at": "Γ", "conduction_bottom_at": "zone-boundary point k = (0, 0, 0.5)", "least_direct_gap_eV": 2.61, "least_direct_gap_at": "zone-boundary point k = (0, 0.5, 0)", "band_gap_with_spin_orbit_eV": null}, "ground_state": {"method": "r²SCAN+rVV10", "program": "dft", "energy_above_hull_meV_per_atom": 77, "band_gap_eV": 1.39, "band_gap_with_spin_orbit_eV": 1.44, "magnetic_order": "ferromagnetic", "kind_of_order_is_decided_in_this_method": false}, "notes_on_the_results": {"notes": ["Both edges belong to the majority spin.", "HSE06 with spin–orbit coupling isn't set up here for magnets. The change that the coupling makes in r²SCAN+rVV10 would leave a gap of 2.62 eV, but what it does to this partly filled shell there needn't hold in HSE06.", "The remaining notes are on the crystal's structure and ground state.", "The crystal's relaxation moved far from the starting structure.", "The magnetic order is undecided, since the lowest states are too close to rank with confidence."]}, "run_times": {"this_property": ["HSE06 single point with band energies, 2 runs (12 atoms, 24 k-points, bands at 5 k-points, spin-polarised): 4.1 min each on 16 vCPUs (Intel Xeon).", "PBEsol+U single point, 3 runs (12 atoms, 8 k-points, spin-polarised): 22 s to 2.4 min each on 4 vCPUs (Intel Xeon), summing to 3.9 min.", "PBEsol+U search for the lowest filling of the orbitals (12 atoms, 8 k-points, spin-polarised, light settings): 2.7 min on 4 vCPUs (Intel Xeon).", "Together these used 2.6 vCPU-hours."]}}